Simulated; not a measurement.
{"formula": "MgNi2RhB", "space_group": "P4/mmm", "property": "electric field gradients and quadrupole couplings", "method": {"name": "r²SCAN", "program": "our DFT code", "known_error": "In our tests on 74 crystals, 83 quadrupole couplings of various elements lay typically 10% from the measured ones, and within 25% four times in five, though small ones can be far off."}, "notes": ["The gradients are for atoms at rest. Vzz is the tensor's principal value of largest size. A coupling is the size of eQVzz/h, for the isotope's tabulated quadrupole moment Q (Stone, IAEA, INDC(NDS)-0833, 2021).", "The gradient at Ni is less sure than the known error says. In our repeats of gradients over 0.3 × 10²¹ V/m² that passed our other checks, our DFT code's and VASP's sizes differed by over a quarter at 17 of 48 sites of Ni and 12 of 44 of Ir, against 4% of all others."], "caution": "Some of these results are doubtful; see the notes after them.", "values": {"sites": {"Mg": {"Vzz_1e21_V_per_m2": 0.78, "asymmetry": 0.0, "isotope": "25Mg", "quadrupole_coupling_size_MHz": 3.77, "highest_NQR_line_MHz": 1.13}, "Ni": {"Vzz_1e21_V_per_m2": 2.59, "asymmetry": 0.49, "isotope": "61Ni", "quadrupole_coupling_size_MHz": 10.1, "highest_NQR_line_MHz": 5.27}, "Rh": {"Vzz_1e21_V_per_m2": -4.4, "asymmetry": 0.0}, "B": {"Vzz_1e21_V_per_m2": -0.09, "asymmetry": 0.0, "Vzz_axis": "along c (towards a neighbouring Rh)", "isotope": "11B", "quadrupole_coupling_size_MHz": 0.09, "highest_NQR_line_MHz": 0.045}}}, "structure": {"cell": {"a": 3.84, "c": 4.04}, "sites": [["Mg", "1a", 0, 0, 0], ["Ni", "2e", 0, 0.5, 0.5], ["Rh", "1c", 0.5, 0.5, 0], ["B", "1d", 0.5, 0.5, 0.5]], "relaxed_in": "r²SCAN", "starting_structure": "a calculated one from the Alexandria database"}, "ground_state": {"method": "r²SCAN", "program": "our DFT code", "energy_above_hull_meV_per_atom": 50, "magnetic_order": "none"}, "notes_on_the_results": {"notes": ["By Löwdin's projections, B's p orbital along the axis of Vzz holds 0.96 electrons, and the two across it 0.96 each on average. These counts move charge from anions to cations, so they compare only between sites with like neighbours, and to about 0.03 electron. In our tests an imbalance of under 0.2 electron followed the gradient poorly.", "At Mg, Ni and Rh, a coarser mesh of k-points may change the gradient by up to a quarter, or by 0.04 × 10²¹ V/m² where it is small."]}, "run_times": {"this_property": ["Our DFT code, r²SCAN single point with electric field gradients, 2 runs (5 atoms): 23 s (6,300 k-points) and 27 s (3,136 k-points) on 4 vCPUs.", "Our DFT code, r²SCAN single point (5 atoms, 1,452 k-points): 9 s on 4 vCPUs (AMD EPYC).", "Together these used 3.9 vCPU-minutes."]}}